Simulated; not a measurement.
{"formula": "Ca3ScAg4", "space_group": "P4/mmm", "property": "relaxed structure and formation energy", "method": {"name": "r²SCAN", "program": "dft", "known_error": "On alloys and other crystals with few anions or none in our tests, it missed measured formation enthalpies by 0.05 eV per atom and volumes by 1.5% on average. Its competing phases and elements may have used any of our builds. Put on one zero, their energies agreed within 0.13 meV per atom in nine of ten, but about one magnetic run in fifty ended in another state."}, "notes": ["A learned potential took the relaxation's first steps, and DFT finished it. No distortion of lower symmetry was looked for, except any that an order of spins or orbitals brings, so the crystal may be unstable against one.", "The hull is built from a list of measured and predicted phases of these elements, in the same method. Most of those were relaxed by a learned potential and then loosely by DFT, which in a few left the potential's cell as it was.", "In our tests the cohesive energies of 22 transition metals missed by 0.4 eV per atom on average, and a compound carries its elements' errors in proportion.", "The states at the Fermi level are averaged over about 0.1 eV.", "A label such as Ca1 counts that element's sites, in the structure's order.", "The formation energy is relative to fcc Ca, hcp Sc (ferromagnetic in r²SCAN, unlike the real metal; the moments lower that metal by about 40 meV per Sc atom) and fcc Ag.", "Our list of phases has no other structure of this formula, so none was compared."], "values": {"formation_energy_eV_per_atom": -0.264, "energy_above_hull_meV_per_atom": 33, "cohesive_energy_eV_per_atom": 2.98, "band_gap_eV": 0.0, "states_at_fermi_level_per_eV_per_atom": 0.85, "unenhanced_sommerfeld_coefficient_mJ_per_K2_per_mol_of_atoms": 2.01, "density_g_per_cm3": 5.25, "volume_Å3_per_atom": 23.6, "magnetic_order": "none", "dimensions_of_bonding": 3, "is_polar": false, "nearest_neighbours_Å": {"Sc–Ag": 2.95, "Ca–Ag": 3.16}, "neighbours": {"Ca1": "8 Ag at 3.16 Å and 4 Ca at 3.59 Å", "Ca2": "8 Ag (4 at 3.19 and 4 at 3.24 Å), 1 Sc at 3.52 Å and 4 Ca at 3.59 Å", "Sc": "8 Ag at 2.95 Å, 2 Ca at 3.52 Å and 4 Sc at 3.59 Å", "Ag1": "8 Ca (4 at 3.16 and 4 at 3.19 Å) and 4 Ag at 3.59 Å", "Ag2": "4 Sc at 2.95 Å, 5 Ag (1 at 3.00 and 4 at 3.59 Å) and 4 Ca at 3.24 Å"}, "lowest_mixture_of_other_formulas": [{"formula": "CaAg", "space_group": "Pnma", "share_of_atoms": 0.75, "formation_energy_eV_per_atom": -0.308, "structure_is_by_analogy": true}, {"formula": "ScAg", "space_group": "Pm-3m", "share_of_atoms": 0.25, "formation_energy_eV_per_atom": -0.266, "structure_is_from": "the Materials Project"}], "energy_above_that_mixture_meV_per_atom": 33}, "structure": {"cell": {"a": 3.589, "c": 14.655}, "sites": [["Ca", "1a", 0, 0, 0], ["Ca", "2g", 0, 0, 0.2599], ["Sc", "1b", 0, 0, 0.5], ["Ag", "2h", 0.5, 0.5, 0.1284], ["Ag", "2h", 0.5, 0.5, 0.3975]], "relaxed_in": "r²SCAN", "before_relaxation": {"source": "a calculated one from the Alexandria database", "space_group": "P4/mmm", "cell": {"a": 3.619, "c": 14.712}, "sites": [["Ca", "1a", 0, 0, 0], ["Ca", "2g", 0, 0, 0.2593], ["Sc", "1b", 0, 0, 0.5], ["Ag", "2h", 0.5, 0.5, 0.1285], ["Ag", "2h", 0.5, 0.5, 0.3963]]}}, "notes_on_the_results": {"notes": ["The CaAg in the mixture lies 2 meV per atom below a measured form, which is in space group Cmcm (COD 1509163).", "No lower state came from starting with parallel spins."]}, "run_times": {"relaxation_and_ground_state": ["The learned potential PET-MAD, first guess at the structure, which DFT may not use (8 atoms): 12 s on 4 vCPUs (AMD EPYC).", "r²SCAN single point, 5 runs (8 atoms): from 8 s (196 k-points, light settings) to 15 s (196 k-points, spin-polarised, light settings) on 4 vCPUs (AMD EPYC), summing to 60 s.", "r²SCAN relaxation (8 atoms, 256 k-points, 5 steps): 21 s on 4 vCPUs (AMD EPYC).", "r²SCAN relaxation (8 atoms, 484 k-points, 4 steps): 14 s on 16 vCPUs (Intel Xeon).", "r²SCAN single point with band energies (8 atoms, 256 k-points, bands at 130 k-points): 12 s on 16 vCPUs (AMD EPYC).", "Together these used 13 vCPU-minutes."]}}